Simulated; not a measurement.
{"formula": "CsRbPb2Bi2", "space_group": "Imm2", "property": "band gap", "method": {"name": "HSE06, without phonons or spin–orbit coupling, but for the values that name the coupling", "program": "dft", "known_error": "In our tests on 27 semiconductors to which it gave under 1 eV, HSE06 missed the measured gap by 0.2 eV on average."}, "notes": ["HSE06's band edges were sought on its k-mesh, at points where the ground state's bands lie at or near their edges, and where its own levels pointed to a narrower gap. So a place that symmetry doesn't fix is usually taken from those bands, and is only rough.", "The change that spin–orbit coupling makes to the gap is from HSE06 made self-consistent with it.", "In our tests on 16 gaps under 4 eV, HSE06 with the coupling was 0.2 eV narrower than measured on average, and it can be 1 eV narrower in an ionic crystal.", "Coordinates of k are in the reciprocal axes of the conventional cell.", "The remaining notes are on the crystal's structure and ground state.", "The ground state's two gaps alone don't show whether spin–orbit coupling has inverted the bands."], "caution": "Some of these results are doubtful; see the notes after them.", "values": {"band_gap_eV": 0.5, "gap_type": "indirect", "valence_top_at": "near k = (0.17, 0.5, 0.5)", "conduction_bottom_at": "near k = (0.5, 0, 0)", "least_direct_gap_eV": 0.62, "least_direct_gap_at": "zone-boundary point k = (0.5, 0.5, 0.5)", "band_gap_with_spin_orbit_eV": 0.38, "least_direct_gap_with_spin_orbit_eV": 0.49}, "structure": {"cell": {"a": 6.875, "b": 7.114, "c": 9.912}, "sites": [["Cs", "2a", 0, 0, 0], ["Rb", "2b", 0, 0.5, 0.2546], ["Pb", "4d", 0, 0.2207, 0.6087], ["Bi", "4c", 0.2219, 0, 0.3845]], "relaxed_in": "r²SCAN+rVV10", "starting_structure": "a calculated one, made by putting other elements into a structure from the Materials Project or the Crystallography Open Database and relaxing it with the learned potential PET-OMat"}, "ground_state": {"method": "r²SCAN+rVV10", "program": "dft", "energy_above_hull_meV_per_atom": 12, "band_gap_eV": 0.28, "band_gap_with_spin_orbit_eV": 0.2, "magnetic_order": "none"}, "notes_on_the_results": {"notes": ["In so narrow a gap the coupling may have inverted the bands, which this calculation doesn't check."]}, "run_times": {"this_property": ["HSE06 single point with band energies, 7 runs (6 atoms): from 13 s (45 k-points, bands at 8 k-points) to 20 s (4×4×4 k-mesh, bands at 4 k-points) on 16 vCPUs (AMD EPYC), summing to 1.9 min.", "HSE06+SOC single point with band energies, 2 runs (6 atoms, 45 k-points, bands at 4 k-points): 91 s to 1.8 min each on 16 vCPUs (AMD EPYC).", "Together these used 84 vCPU-minutes."]}}